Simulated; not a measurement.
{"formula": "Zr2Co2In", "space_group": "P4/mbm", "property": "dilute substitutional solute", "of": {"solute": "La"}, "method": {"name": "r²SCAN supercell, relaxed in a fixed cell and corrected for its strain", "program": "dft", "known_error": "In pure non-magnetic metals, plain r²SCAN missed 22 measured heats of solution by 0.13 eV on average and up to 0.5, 32 changes of volume by 0.6 Å³ and up to 3.8, with transition metals' the worst, and 18 bindings with a vacancy by 0.07 eV and up to 0.2, and all three heats at saturation were 0.3 to 0.7 eV too high; no compound was checked; no magnet was checked in this functional."}, "notes": ["One atom of La took the place of one of Zr or In or Co in an antiferromagnetic supercell of 60 atoms that repeats every 10.2 Å, and the atoms were relaxed in the fixed cell. Each of three unlike sites was calculated.", "The remaining notes are on the crystal's structure and ground state.", "r²SCAN puts the magnetic metals Cr, Fe and Co too low in energy beside many of their compounds, so one that has been made can seem unstable, most of all where that element is among its competing phases.", "r²SCAN can give a metal moments that are too large, or that the real one lacks, and can choose the wrong order."], "structure": {"cell": {"a": 7.23, "c": 3.336}, "sites": [["Zr", "4g", 0.1738, 0.6738, 0], ["Co", "4h", 0.3826, 0.8826, 0.5], ["In", "2b", 0, 0, 0.5]], "relaxed_in": "r²SCAN", "starting_structure": "a calculated one from the Materials Project"}, "values": {"replaces": "Zr", "heat_of_solution_from_its_element_eV": 0.78, "chemical_potential_of_the_replaced_atom_for_that_heat_from_its_element_eV": -0.52, "heat_of_solution_at_saturation_eV": 1.86, "change_of_volume_Å3_per_solute_atom": 10.9}, "ground_state": {"method": "r²SCAN", "program": "dft", "energy_above_hull_meV_per_atom": 1, "magnetic_order": "antiferromagnetic"}, "notes_on_the_results": {"notes": ["Its heat of solution on Zr is 0.78 eV, counted from double hcp La (space group P6_3/mmc). That is for the growth of the host that favours the solute most, with a chemical potential, counted from the element at 0 K, of −0.52 eV for Zr, in equilibrium with solid ZrCo from the Materials Project, solid Co₂ZrIn from the Materials Project and solid Zr₅Co₂In₄ (structure by analogy). The heat would be 1.51 eV on In and 2.75 eV on Co, in the growth that favours each. At saturation the heat on Zr is 1.86 eV, with chemical potentials, counted from the elements at 0 K, of −1.08 eV for La and −0.52 eV for Zr, in equilibrium with solid ZrCo from the Materials Project, solid Co₂ZrIn from the Materials Project, solid Zr₅Co₂In₄ (structure by analogy) and solid LaIn₂ from the Materials Project. That heat depends on how stable solid Zr₅Co₂In₄ really is, for which only a predicted structure was used. The higher the heat at saturation, the less dissolves.", "With the La on Zr, relaxing moves the nearest atoms: 6 Co by 0.08 Å outwards; 4 In by 0.09 Å outwards. The La ends 0.06 Å off the site, and as nearest neighbours has 6 Co at 2.75 to 2.84 Å and 4 In at 3.23 Å. By the cell's stress and the host's bulk modulus, each atom of La would swell the crystal by 10.9 Å³, or 63% of a mean atom's volume. For the fixed cell's strain, 0.03 eV has been taken off its energy there. For a large misfit, larger cells changed the heats by up to 0.2 eV in our three tests, and may change them by more. The La itself has next to no moment. The cell has a net moment of 0.46 μB.", "On In the La would change the volume by +10.2 Å³, and has 4 Co at 2.89 Å, 8 Zr at 3.28 Å and 2 In at 3.39 Å. On Co it would change the volume by +17.0 Å³, and has 1 Co at 2.22 Å and 6 Zr at 2.88 to 3.05 Å.", "No site between the atoms was calculated. Each cell was relaxed again after the La had been pushed 0.3 Å off its place, so that no symmetry could hold it. That gained no more than 0.02 eV. A lower form may still have been missed. Zero-point motion and the entropy of vibrations are left out."]}, "run_times": {"this_property": ["Choice of a supercell: 2 s on 16 vCPUs (Intel Xeon).", "r²SCAN single point, 6 runs (spin-polarised): from 21 s (10 atoms, 882 k-points) to 6.7 min (60 atoms, 147 k-points) on 16 vCPUs, summing to 20 min.", "r²SCAN relaxation in a fixed cell, 9 runs (60 atoms, 16 k-points, spin-polarised): from 77 s (4 steps) to 4.8 min (7 steps) on 16 vCPUs (AMD EPYC), summing to 22 min.", "Together these used 11 vCPU-hours.", "Its runs, timed or not, include those on the perfect crystal, but not any shared ones behind its elements' energies and its competing phases."]}}